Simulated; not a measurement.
{"formula": "Nb2InB", "space_group": "R-3m", "property": "optical response and colour of a metal", "method": {"name": "r²SCAN", "program": "dft", "known_error": "In our tests on 21 metals, its reflectance near 633 nm missed the measured one by 4 percentage points in the median, but by 19 to 28 in copper, TiN and AuAl₂, and in an earlier test by 38 in VN."}, "notes": ["The spectrum is that of independent particles, without local fields or spin–orbit coupling. The free electrons' damping isn't calculated, but taken as 0.1 eV. The transitions between bands are smeared by 0.1 eV, and their lifetimes, which would smooth peaks and dips, are left out.", "A reflectance is a flat surface's at normal incidence, and the colour is that of its mirror reflection in daylight. They and ε are means over polarisations. The film is free-standing and has that mean ε, and the sunlight is AM1.5G. The sphere is far smaller than the wavelength, and a value for a range is a mean over photon energy. The dip is the lowest clear local minimum from 390 to 750 nm, and its place is only rough.", "The lowest plasmon is taken as the first energy at which ε₁ rises through zero with an ε₂ under 2, or under 5 if that zero is sharp. The strongest peak of energy loss can lie far higher. Over 8 eV ε₁ often grazes zero, so the plasmon can be many eV wide, and another zero could have counted. Its energy hasn't been tested against measurement."], "values": {"unscreened_plasma_energy_of_free_electrons_eV": 2.71, "polarisation_of_plasmon_and_onset": "none, as they are those of the mean ε", "lowest_plasmon_eV": 18.4, "interband_onset_eV": null, "reflectance_percent": {"450 nm": 51, "550 nm": 50, "633 nm": 50, "650 nm": 50}, "permittivity_at_633_nm": {"ε1": 6.5, "ε2": 20}, "dip_in_reflectance": {"wavelength_nm": 520, "reflectance_percent": 49}, "interband_ε2": {"0.5 eV": 56, "0.75 eV": 45, "1 eV": 32, "1.25 eV": 27, "1.5 eV": 25, "2 eV": 20, "3 eV": 22, "5 eV": 11}, "colour_CIELAB": {"L*": 76, "a*": 1, "b*": -1, "C*": 2}, "sunlight_absorbed_by_an_opaque_piece_percent": 46, "daylight_through_a_10_nm_film_percent": 23, "width_of_hyperbolic_range_eV": 0.0, "absorption_of_a_small_sphere_in_water_um2_per_um3": {"400 to 700 nm": 9.7, "700 to 1350 nm": 4.7}, "mean_interband_ε2_from_800_to_2500_nm": 35}, "structure": {"cell": {"a": 3.225, "c": 22.031}, "sites": [["Nb", "6c", 0, 0, 0.2231], ["In", "3a", 0, 0, 0], ["B", "3b", 0, 0, 0.5]], "relaxed_in": "r²SCAN", "starting_structure": "a calculated one from the Alexandria database"}, "ground_state": {"method": "r²SCAN", "program": "dft", "energy_above_hull_meV_per_atom": 73, "magnetic_order": "none"}, "notes_on_the_results": {"notes": ["The mean ε₁ first rises through zero at 0.31 eV, but with an ε₂ of 76 that is too damped to count as a plasmon. The lowest zero that is sharp, or has little loss, is the plasmon at 18.40 eV. By axis, the lowest plasmons are: 7.99 eV (a zero at 0.30 eV is too damped) across c and none under 8 eV (a zero at 0.35 eV is too damped) along c.", "The mean ε₂ of the transitions between bands is already over 1 at 0.3 eV, the lowest energy that is looked at, so no onset is given. A clear window, in which it stays under 1 just above the plasmon, is looked for only where the plasmon lies under 5 eV.", "At 633 nm, by axis, ε is 3.2 + 25i across c and 13 + 11i along c. Depending on the polarisation, it reflects 56% across c and 40% along c, a contrast of 16 points.", "The absorption of a small sphere of it in water has no strong, clear peak between 0.5 and 5 eV, but rises to 47 μm² per μm³ by 5 eV. The sphere's plasmon needs ε₁ near −3.5 and a small ε₂.", "From 6.42 eV to 6.92 eV, ε₁ is negative for one polarisation and positive for another, and that is the widest of several such stretches. But to count as hyperbolic it has to be larger in size than ε₂ in both, and no such range is 0.05 eV wide. Within that stretch it comes nearest at 6.80 eV, where ε is −3.6 + 4.8i across c and 2.1 + 8.8i along c.", "The remaining notes are on the crystal's structure and ground state.", "Another structure of this formula, one from OQMD in space group P6_3/mmc, lies 54 meV per atom below the crystal."]}, "run_times": {"this_property": ["r²SCAN single point with independent-particle optics (4 atoms, 968 k-points, 53 bands, k·p interpolation between the k-points): 29 s on 4 vCPUs (Intel Xeon)."]}}